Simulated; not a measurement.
{"formula": "Li6Nd(BO3)3", "space_group": "P2_1/c", "property": "electric field gradients and quadrupole couplings", "method": {"name": "r²SCAN", "program": "our DFT code", "known_error": "In our tests on 74 crystals, 83 quadrupole couplings of various elements lay typically 10% from the measured ones, and within 25% four times in five, though small ones can be far off."}, "notes": ["The gradients are for atoms at rest. Vzz is the tensor's principal value of largest size. A coupling is the size of eQVzz/h, for the isotope's tabulated quadrupole moment Q (Stone, IAEA, INDC(NDS)-0833, 2021). A site's number counts its element's sites in the structure's order.", "Any hyperfine field from the 4f moments of Nd is left out.", "The remaining notes are on the crystal's structure and ground state.", "Nd is calculated as trivalent, with its 4f electrons held in the core, so their moment and levels are left out. Its PAW file is pslibrary's, regenerated with an added f projector that was set by agreement with VASP.", "The gap in r²SCAN is usually too narrow, but the 4f levels that are left out, above all Pr's and Tb's, can really lie inside a wide gap, and make the real one narrower still."], "caution": "Some of these results are doubtful; see the notes after them.", "structure": {"cell": {"a": 7.275, "b": 16.527, "c": 6.746, "beta": 105.52}, "sites": [["Li", "4e", 0.0469, 0.0295, 0.1704], ["Li", "4e", 0.0564, 0.7029, 0.0523], ["Li", "4e", 0.1925, 0.5341, 0.0551], ["Li", "4e", 0.2119, 0.2052, 0.8681], ["Li", "4e", 0.3598, 0.0504, 0.9221], ["Li", "4e", 0.4282, 0.0028, 0.3249], ["Nd", "4e", 0.4193, 0.6893, 0.8483], ["B", "4e", 0.0559, 0.6129, 0.6869], ["B", "4e", 0.2097, 0.1183, 0.4963], ["B", "4e", 0.4172, 0.6335, 0.3385], ["O", "4e", 0.0343, 0.086, 0.4112], ["O", "4e", 0.0692, 0.6953, 0.7213], ["O", "4e", 0.1068, 0.0753, 0.9247], ["O", "4e", 0.2183, 0.5668, 0.7704], ["O", "4e", 0.2324, 0.1997, 0.5497], ["O", "4e", 0.3416, 0.6821, 0.1692], ["O", "4e", 0.3738, 0.0713, 0.5366], ["O", "4e", 0.4174, 0.5518, 0.3242], ["O", "4e", 0.4987, 0.172, 0.9759]], "relaxed_in": "r²SCAN", "starting_structure": "a calculated one from the Materials Project"}, "values": {"sites": {"Li1": {"Vzz_1e21_V_per_m2": 0.198, "asymmetry": 0.78, "isotope": "7Li", "quadrupole_coupling_size_MHz": 0.192, "highest_NQR_line_MHz": 0.105}, "Li2": {"Vzz_1e21_V_per_m2": 0.164, "asymmetry": 0.26, "isotope": "7Li", "quadrupole_coupling_size_MHz": 0.159, "highest_NQR_line_MHz": 0.08}, "Li3": {"Vzz_1e21_V_per_m2": 0.168, "asymmetry": 0.71, "isotope": "7Li", "quadrupole_coupling_size_MHz": 0.162, "highest_NQR_line_MHz": 0.088}, "Li4": {"Vzz_1e21_V_per_m2": 0.177, "asymmetry": 0.5, "isotope": "7Li", "quadrupole_coupling_size_MHz": 0.172, "highest_NQR_line_MHz": 0.089}, "Li5": {"Vzz_1e21_V_per_m2": 0.25, "asymmetry": 0.75, "isotope": "7Li", "quadrupole_coupling_size_MHz": 0.245, "highest_NQR_line_MHz": 0.133}, "Li6": {"Vzz_1e21_V_per_m2": -0.2, "asymmetry": 0.95, "isotope": "7Li", "quadrupole_coupling_size_MHz": 0.198, "highest_NQR_line_MHz": 0.113}, "Nd": {"Vzz_1e21_V_per_m2": null}, "B1": {"Vzz_1e21_V_per_m2": 2.69, "asymmetry": 0.13, "Vzz_axis": "at 89° to its shortest bond (to O)", "isotope": "11B", "quadrupole_coupling_size_MHz": 2.64, "highest_NQR_line_MHz": 1.32}, "B2": {"Vzz_1e21_V_per_m2": 2.68, "asymmetry": 0.16, "Vzz_axis": "at 90° to its shortest bond (to O)", "isotope": "11B", "quadrupole_coupling_size_MHz": 2.63, "highest_NQR_line_MHz": 1.32}, "B3": {"Vzz_1e21_V_per_m2": 2.72, "asymmetry": 0.18, "Vzz_axis": "at 89° to its shortest bond (to O)", "isotope": "11B", "quadrupole_coupling_size_MHz": 2.67, "highest_NQR_line_MHz": 1.34}, "O1": {"Vzz_1e21_V_per_m2": -5.56, "asymmetry": 0.72, "isotope": "17O", "quadrupole_coupling_size_MHz": 3.44, "highest_NQR_line_MHz": 0.953}, "O2": {"Vzz_1e21_V_per_m2": -5.57, "asymmetry": 0.72, "isotope": "17O", "quadrupole_coupling_size_MHz": 3.44, "highest_NQR_line_MHz": 0.954}, "O3": {"Vzz_1e21_V_per_m2": -5.19, "asymmetry": 0.79, "isotope": "17O", "quadrupole_coupling_size_MHz": 3.21, "highest_NQR_line_MHz": 0.878}, "O4": {"Vzz_1e21_V_per_m2": -4.53, "asymmetry": 0.99, "isotope": "17O", "quadrupole_coupling_size_MHz": 2.81, "highest_NQR_line_MHz": 0.744}, "O5": {"Vzz_1e21_V_per_m2": -5.66, "asymmetry": 0.72, "isotope": "17O", "quadrupole_coupling_size_MHz": 3.5, "highest_NQR_line_MHz": 0.971}, "O6": {"Vzz_1e21_V_per_m2": -5.19, "asymmetry": 0.97, "isotope": "17O", "quadrupole_coupling_size_MHz": 3.21, "highest_NQR_line_MHz": 0.854}, "O7": {"Vzz_1e21_V_per_m2": -5.11, "asymmetry": 0.85, "isotope": "17O", "quadrupole_coupling_size_MHz": 3.16, "highest_NQR_line_MHz": 0.857}, "O8": {"Vzz_1e21_V_per_m2": -6.03, "asymmetry": 0.55, "isotope": "17O", "quadrupole_coupling_size_MHz": 3.73, "highest_NQR_line_MHz": 1.06}, "O9": {"Vzz_1e21_V_per_m2": 4.69, "asymmetry": 0.91, "isotope": "17O", "quadrupole_coupling_size_MHz": 2.9, "highest_NQR_line_MHz": 0.78}}}, "ground_state": {"method": "r²SCAN", "program": "our DFT code", "energy_above_hull_meV_per_atom": 6, "magnetic_order_without_4f_moments": "none"}, "notes_on_the_results": {"notes": ["In 10²¹ V/m², Vzz comes out as +8.36 (asymmetry 0.24) at Nd. That isn't given as a value, since the 4f electrons are frozen as a round shell, which leaves out their own gradient.", "By Löwdin's projections, B1's p orbital along the axis of Vzz holds 0.58 electrons, and the two across it 0.66 each on average; B2's p orbital along the axis of Vzz holds 0.58 electrons, and the two across it 0.66 each on average; B3's p orbital along the axis of Vzz holds 0.55 electrons, and the two across it 0.65 each on average. These counts move charge from anions to cations, so they compare only between sites with like neighbours, and to about 0.03 electron. In our tests an imbalance of under 0.2 electron followed the gradient poorly.", "Where the asymmetry is near 1, Vzz's sign and axis say little."]}, "run_times": {"this_property": ["Our DFT code, r²SCAN single point with electric field gradients (76 atoms, 60 k-points): 62 s on 16 vCPUs (Intel Xeon).", "Our DFT code, r²SCAN single point (76 atoms, 60 k-points): 73 s on 16 vCPUs (Intel Xeon).", "Together these used 36 vCPU-minutes."]}}